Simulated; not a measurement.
{"step": "Al(CH3)2ClF* → Al(CH3)2Cl* + F*", "face": "IrAl(110)", "about": "Part of a network of reactions for the thermal atomic layer deposition of IrAl on itself. The slab was cut from the crystal at rev-vdW-DF2's lattice (a = 3.006 Å), and is 6.5 Å thick, with its lowest 50% of atoms held and Al and Ir outermost. In rev-vdW-DF2 it had the lowest surface energy, by only 1 to 3%, of 8 endings of 5 low-index faces that aren't polar, each in its smallest cell, at chemical potentials midway between those of the film's equilibria with its two neighbouring solids. In rev-vdW-DF2's tests of this slab with Cl, CO and an adatom, a finer k-mesh than the energies' moved an energy of adsorption by up to 0.04 eV (2.2%), a wider cell (where the site was the same) by 0.02 eV (1.0%), and more held layers by 0.08 eV (4.1%), where the percentages are of those energies' mean size.", "method": "Plane-wave PAW DFT in our DFT code. rev-vdW-DF2 made the structures and vibrations, from starts that learned potentials proposed, and r²SCAN+rVV10, optB88-vdW and RPBE are single points on those structures. optB88-vdW is close kin to rev-vdW-DF2, so their agreement shows little, and RPBE has no dispersion, so it binds large fragments too weakly. A star marks what is adsorbed. Each fragment is alone in its cell on a clean face, where a film that grows is crowded and rough. Energies are electronic, with no zero-point energy unless they say so. The slab is Al32Ir32, with its lowest 32 atoms held, in a cell of 1.02 nm² by 25 Å, with a dipole correction. Its k-mesh is 2×2 shifted for structures and 3×3 for energies, which are extrapolated from a Gaussian smearing of 0.2 eV. Each energy had a search for lower electronic states. rev-vdW-DF2's also tested for a magnet, and the other methods have spin only where it found one. Wavenumbers are with the slab held still, so by the reduced mass the stretch of a bond to one of its atoms is too low, by up to about half where that atom is much the lighter. Reactants and products are each at their lowest found, and apart, from runs that aren't among those timed here. For a metal complex that any cycle doses, a whole silane, H2, O2, O3 and N2O, that is only among the forms in which it lands from the gas. Atoms count as bonded within 1.22 times the sum of their covalent radii plus 0.1 Å, and hollows of different stacking aren't told apart.", "search": "The learned potential PET-MAD began 18 scans and 40 guesses with the bonds half made, and refined the lowest, which it also tried at 24 other places. Another learned potential climbed from 32 copies of the lowest tops. DFT tried 3 of the lowest paths, and a lower one may exist. Moves between sites and conformers are taken to be faster than the step. One calculator jumped between all these structures, which is the likely cause of any warning on its trajectory's energy.", "known_errors": ["Against 15 barriers of small molecules on Ru, Rh, Ir and NiAl, derived from measurements (three are those of functionals that match molecular beams, one of them RPBE), the mean absolute error was 0.41 eV (46% of the mean size) in rev-vdW-DF2, 0.50 (55%) in r²SCAN+rVV10, 0.35 (39%) in optB88-vdW and 0.16 (18%) in RPBE. On average rev-vdW-DF2 put the 7 from the gas 0.56 eV (77%) too low, the 5 splittings on the surface 0.29 eV (31%) too low and the 3 recombinations 0.28 eV (22%) too high. In rev-vdW-DF2, 29 differences between them of over 0.2 eV (0.87 on average) were 58% off, and 86% had the right sign. So rev-vdW-DF2 missed our pass mark (0.2 eV and 25%, with differences under 50% off and 85% right in sign). RPBE met it. Trends between faces are barely tested. No measured case had a halogen, a precursor or a large ligand, or was on Mo or a silicide.", "In all 26 whole reactions that were checked against tabulated enthalpies (of metal halides, carbonyls and RuO₄), all four methods put the way from the gaseous precursor to the film too far uphill, by a mean 1.6 to 1.9 eV a molecule (47% to 57% of the mean size). Their spread doesn't show this error, and how it's shared among the steps is unknown.", "A random 162 steps were searched again on PET-MAD alone, about three times as hard and from another seed. In rev-vdW-DF2 its top was over 0.1 eV lower (about 14% of a typical barrier) in 24, and that much higher in 11. Only 10 of the lower ones were converged saddles that lead to the products, and those were at most 0.5 eV lower.", "As a test of the program alone, VASP made r²SCAN+rVV10 single points on the same structures for 1099 steps of smaller fragments without spin. Its barriers differed from our DFT code's by a mean 0.004 eV (0.6% of their mean size), and by at most 0.03."], "outcome": "The top is a saddle that was converged on DFT's forces, with a negative curvature along its mode. DFT relaxations from its two sides gave the structures before and after it. Those could stop at 0.05 eV/Å, so either may be a shelf and no true minimum.", "top_above_the_reactants_eV": {"r²SCAN+rVV10": 1.1, "optB88-vdW": 0.95, "RPBE": 1.02}, "reaction_energy_eV": {"rev-vdW-DF2": 0.36, "r²SCAN+rVV10": 0.58, "optB88-vdW": 0.2, "RPBE": 0.12, "range": "0.46 eV, 146% of their mean size (0.38 eV without RPBE)", "signs": "agree"}, "rates": {"about": "By transition-state theory, at kT/h over the highest in free energy of the top and the two sides, with no tunnelling, diffusion or count of equivalent paths. Where two fragments meet, a constant is per site, and is to be multiplied by both coverages. The adsorbate's atoms vibrate harmonically on a rigid slab, with imaginary modes and those under 50 cm⁻¹ raised to that, which understates the entropy of what is loosely bound.", "°C": [200, 300, 400], "forward": {"rev-vdW-DF2_zero_point_change_to_the_top_eV": -0.04, "rev-vdW-DF2_prefactor_over_the_top_at_300_°C_per_s": "1.8e+13", "log10_rate_constant_per_s": {"rev-vdW-DF2": [2.6, 4.5, 5.9], "r²SCAN+rVV10": [2.0, 4.0, 5.4], "optB88-vdW": [3.5, 5.3, 6.5], "RPBE": [2.8, 4.6, 6.0], "range": [1.5, 1.3, 1.1], "range_without_RPBE": [1.5, 1.3, 1.1]}}, "backward": {"rev-vdW-DF2_zero_point_change_to_the_top_eV": -0.02, "rev-vdW-DF2_prefactor_over_the_top_at_300_°C_per_s": "2.5e+12", "log10_rate_constant_per_s": {"rev-vdW-DF2": [5.4, 6.6, 7.5], "r²SCAN+rVV10": [7.0, 8.0, 8.6], "optB88-vdW": [4.6, 5.9, 6.9], "RPBE": [2.9, 4.6, 5.7], "range": [4.1, 3.4, 2.9], "range_without_RPBE": [2.4, 2.1, 1.7]}}}, "in_rev-vdW-DF2": {"apart": {"Al(CH3)2ClF*": "Al to 2 Al and 2 Ir; C to 1 Ir (×2); Cl to 1 Al", "Al(CH3)2Cl*": "Al to 2 Al and 2 Ir; C to 1 Ir; Cl to 1 Al", "F*": "F to 1 Al"}, "along_the_path": {"before": {"eV_against_the_top_on_the_structures_mesh": -0.92, "parting_Al1–F11_Å": 1.8, "bonded": "Al to 1 Al and 1 Ir; C to 1 Al and 1 Ir; H to 1 Al; Cl to 1 Ir; F to 1 Al"}, "top": {"eV_against_the_top_on_the_structures_mesh": 0.0, "parting_Al1–F11_Å": 2.65, "bonded": "Al to 1 Al and 2 Ir; C to 1 Ir; Cl to 1 Ir; F to 2 Al"}, "after": {"eV_against_the_top_on_the_structures_mesh": -0.46, "parting_Al1–F11_Å": 3.49, "bonded": "Al to 1 Al and 2 Ir; C to 1 Ir; Cl to 1 Ir; F to 1 Al"}}, "at_the_top": {"bonds_to_the_slab_Å": {"Al1–Ir(s)": [2.47, 3.02], "Al1–Al(s)": [2.76], "C2–Ir(s)": [2.27], "Cl10–Ir(s)": [2.67], "F11–Al(s)": [2.01, 2.13]}, "own_bonds_Å": {"Al1–C2": 2.23, "Al1–H5": 2.0, "Al1–C6": 1.95, "Al1–Cl10": 2.22}, "bader_charge_e": -0.51, "bader_charges_e": {"Al1": 2.21, "C2": -0.41, "C6": -0.71, "Cl10": -0.71, "F11": -0.9}, "work_function_eV": {"clean": 5.22, "with_it": 4.76}, "d_band_centre_of_the_bonded_atoms_when_clean_eV": -1.69, "largest_move_of_a_slab_atom_Å": 0.3, "wavenumbers_cm-1": "115i 50 78 79 99 114 145 146 160 177 218 238 270 301 383 407 639 663 676 745 825 1183 1274 1368 1394 1404 1476 2729 2872 2933 3008 3024 3031", "structure_Å": "Al1 0.00 0.00 2.12; C2 0.25 -2.22 2.08; H3 0.96 -3.07 2.01; H4 -0.68 -2.59 2.53; H5 0.79 -1.66 2.89; C6 -1.25 0.31 3.59; H7 -0.81 0.03 4.56; H8 -1.52 1.37 3.63; H9 -2.17 -0.27 3.45; Cl10 1.98 0.94 2.49; F11 -0.57 2.46 1.31; Al(s) -1.10 1.17 -0.13; Ir(s) 1.68 1.04 -0.16; Ir(s) -0.21 -1.33 0.04; Al(s) 0.72 3.54 0.01"}}, "run_times": ["a search for a fragment's poses with the learned potential PET-MAD (75 atoms): 566 s on 16 vCPUs (AMD EPYC).", "a search for a step's saddles with the learned potential PET-MAD (75 atoms): 396 s on 16 vCPUs (AMD EPYC).", "rev-vdW-DF2 search for a saddle and its ends in our DFT code, with the learned potential PET-MAD choosing the steps, 2 runs (75 atoms): 392 to 532 s each on 16 vCPUs (AMD EPYC).", "rev-vdW-DF2 relaxation of a slab in our DFT code (64 atoms): 18 s on 16 vCPUs (AMD EPYC).", "rev-vdW-DF2 single point on a slab in our DFT code, with a search for lower electronic states, 3 runs (64 to 75 atoms): 13 to 388 s each on 16 vCPUs (AMD EPYC).", "r²SCAN+rVV10 single point on a slab in our DFT code, with a search for lower electronic states, 2 runs (64 to 75 atoms): 79 to 126 s each on 16 vCPUs (AMD EPYC).", "optB88-vdW single point on a slab in our DFT code, with a search for lower electronic states, 2 runs (64 to 75 atoms): 30 to 38 s each on 16 vCPUs (AMD EPYC).", "RPBE single point on a slab in our DFT code, with a search for lower electronic states, 2 runs (64 to 75 atoms): 19 to 150 s each on 16 vCPUs (AMD EPYC, Intel Xeon).", "searches for saddles and their ends with a learned potential, and not DFT (75 atoms): 9 s on one shared H100.", "rev-vdW-DF2 force constants of an adsorbate by finite differences in our DFT code, 2 runs (75 atoms): 393 to 492 s each on 16 vCPUs (AMD EPYC)."]}